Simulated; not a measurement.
{"formula": "BaUI6", "space_group": "Cc", "property": "orbital make-up of the electronic states", "method": {"name": "r²SCAN+rVV10, with Löwdin's projections of the states", "program": "our DFT code", "known_error": "In our tests on 61 crystals, our DFT code and VASP agreed within 0.05 eV on a centre and 1 point on a share nine times in ten, but another choice of orbitals often changes a share by 10 to 60% of itself, and typically moves a centre by 0.1 eV, or by 0.3 for an early metal's d and 0.7 for a metal's p."}, "notes": ["Our DFT code projects the states on free atoms' orbitals, made orthogonal by Löwdin's method, and our own script averages over energy, so counts and shares are approximate.", "A shell's centre is the mean energy of the middle 80% of its filled states, over all its element's atoms, and its marks are the means around their 10% and 90% points. Its count includes its share of the bonds, so a formally empty shell has one too.", "Energies are from the valence-band top, and states are counted down to −12 eV, or −17 for Ba 5p, U 6d and I 5p. A shell may have gaps between its marks, so its centre is a mean and needn't be a level. Weight in a distant band can pull a mark far out, and the centre too.", "In reality the 5f states of U are much changed by spin–orbit coupling and by correlation, which are left out, so their figures are only a rough guide.", "The shares of the highest filled and the lowest empty state are means over any states that are degenerate with them. Those within 0.3 eV can differ, since a flatter band nearby can outweigh that state.", "The rest of the states lies in shells that aren't named, such as most elements' outer s, or in no orbital, as between the atoms. Most metals' empty p shells aren't projected on, so their neighbours' counts and shares take in part of that weight.", "The empty d shell of Ba is projected on for the shares, and not for the counts.", "The d shells of Ba and U are wide enough to take in part of the neighbours' states, so their weight in the filled states can be too high.", "These states are calculated without spin–orbit coupling, which would split Ba 5p and I 5p.", "The remaining notes are on the crystal's structure and ground state.", "A partly filled 5f shell has several states in r²SCAN, and a calculation can end in one that is up to 0.1 eV per atom above the lowest, with another gap and another ranking of the magnetic orders.", "The ground state's moments on uranium are the spins alone, without the orbital moments that spin–orbit coupling brings. The real moments on uranium, and their order, may be quite different, or they may vanish.", "r²SCAN puts the filled 5f levels of uranium too high and the empty ones too low, so the real gap may be much wider than r²SCAN's, as it was by 1.5 to 2 eV in our tests of three dioxides.", "With spin–orbit coupling a gap in r²SCAN+rVV10 is usually too narrow, so it needn't be nearer the real one than the gap without.", "r²SCAN+rVV10 can choose the wrong magnetic order, or give one to a crystal that really has none."], "caution": "The crystal's structure or ground state is in some doubt; see the notes after the results.", "structure": {"cell": {"a": 8.289, "b": 13.731, "c": 13.499, "beta": 102.4}, "sites": [["Ba", "4a", 0, 0.078, 0], ["U", "4a", 0.0277, 0.4174, 0.0713], ["I", "4a", 0.0802, 0.4114, 0.4431], ["I", "4a", 0.1848, 0.2891, 0.935], ["I", "4a", 0.1951, 0.1201, 0.433], ["I", "4a", 0.3766, 0.4421, 0.2054], ["I", "4a", 0.3652, 0.0607, 0.1838], ["I", "4a", 0.4428, 0.2538, 0.6857]], "relaxed_in": "r²SCAN+rVV10", "starting_structure": "a calculated one from the Materials Project"}, "values": {"filled_shells": {"Ba 5p": {"electrons_per_atom": 6.0, "centre_eV": -13.05, "lower_mark_eV": -13.2, "upper_mark_eV": -12.0}, "U 6d": {"electrons_per_atom": 2.4, "centre_eV": null, "lower_mark_eV": null, "upper_mark_eV": -1.7}, "U 5f": {"electrons_per_atom": 2.9, "centre_eV": -0.58, "lower_mark_eV": -1.8, "upper_mark_eV": 0.0}, "I 5p": {"electrons_per_atom": 5.3, "centre_eV": -1.88, "lower_mark_eV": -3.0, "upper_mark_eV": -0.9}}, "shares_within_0.3_eV_of_the_valence_band_top_percent": {"U 5f": 82, "I 5p": 17, "the rest": 1}, "shares_within_0.3_eV_of_the_conduction_band_bottom_percent": {"U 5f": 81, "I 5p": 17, "Ba 5d": 1, "the rest": 1}, "shares_of_the_highest_filled_state_percent": {"U 5f": 76, "I 5p": 23}, "shares_of_the_lowest_empty_state_percent": {"U 5f": 85, "I 5p": 13, "Ba 5d": 1, "the rest": 2}, "other_spins_edge_below_the_valence_band_top_eV": 0.55, "other_spins_edge_above_the_conduction_band_bottom_eV": 0.99, "top_and_bottom_have_opposite_spins": false}, "ground_state": {"method": "r²SCAN+rVV10", "program": "our DFT code", "energy_above_hull_meV_per_atom": 26, "magnetic_order": "ferromagnetic", "kind_of_order_is_decided_in_this_method": false}, "notes_on_the_results": {"notes": ["Part of U 6d lies far down, among the s bands, which pull its lower mark down to −12.0 eV, and can pull its centre too, which comes out at −3.60 eV, so neither is given as a value.", "The highest energy at which Ba 5p holds most of the states is −13.02 eV, and the next band begins 0.50 eV above that.", "The remaining notes are on the crystal's structure and ground state.", "The crystal's relaxation moved far from the starting structure.", "The crystal's strongest bonds, judged by their lengths, formed layers before its relaxation, and now form a three-dimensional network.", "The magnetic order is undecided, since the lowest states are too close to rank with confidence."]}, "run_times": {"this_property": ["Our DFT code, r²SCAN+rVV10 single point with density of states, 2 runs (16 atoms, 75 k-points, 320-point k-mesh for the density of states, spin-polarised): 32 to 35 min each on 16 vCPUs (AMD EPYC).", "Of these, the runs added for the analysis of the shells (methods run: r²SCAN+rVV10) used 9.3 vCPU-hours.", "Of these, the runs added for the analysis of the band edges (methods run: r²SCAN+rVV10) used 8.6 vCPU-hours.", "A calculation may also rest on runs that weren't added for it."]}}